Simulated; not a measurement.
{"formula": "Ba2Mn(BO3)2", "space_group": "R-3m", "property": "phonon spectrum", "method": {"name": "harmonic phonons by finite displacements in r²SCAN+U", "program": "The DFT code for the forces and phonopy 4.13 for the interpolation, with our own scripts for the force constants and sums", "known_error": "In our tests of r²SCAN on magnetic insulators, mostly with a U, the highest optical frequency at Γ, without any longitudinal shift, was typically 1% from the measured one and at worst 35% (17 crystals), and the entropy, which lacks the spins' part, up to 22% too low (4)."}, "notes": ["The force constants are from frozen waves at 6 distinct wavevectors, on a superlattice that is at least 10 Å across.", "Its magnetic state has less symmetry than its space group, as has any distortion that comes with it, which can split modes, and where it makes two kinds of one named point, the softer is listed.", "The LO–TO splitting is from Born charges and ε∞ found by perturbation theory with PBEsol+U, on the crystal as relaxed in PBEsol+U, with a U of 3.9 eV on Mn, so the longitudinal modes and the highest frequency are less sure than the rest.", "The optical frequencies at Γ are without the shift of the longitudinal modes.", "The sums over the modes are given whether or not the crystal survives to each temperature, and leave out anharmonicity, thermal expansion and the spins' part.", "An instability between the calculated wavevectors could be missed, as could a weak one to a uniform strain.", "The Debye temperature is that of a Debye spectrum with the same mean frequency, and can lie far from the usual one, which rests on the sound waves.", "Wavevectors q are in the reciprocal axes of the conventional cell.", "The remaining notes are on the crystal's structure and ground state.", "In our tests on oxides of divalent Mn or Ni, the gap in r²SCAN with a U was mostly too narrow, by up to 1.8 eV.", "r²SCAN+U can choose the wrong magnetic order, or give one to a crystal that really has none."], "caution": "Some of these results are doubtful; see the notes after them.", "values": {"has_imaginary_modes": false, "highest_frequency_cm-1": 1318, "optical_frequencies_at_gamma_cm-1": [45, 46, 88, 111, 154, 154, 155, 155, 200, 202, 203, 233, 235, 235, 236, 266, 266, 295, 572, 572, 577, 577, 733, 774, 918, 930, 1190, 1190, 1216, 1216], "highest_longitudinal_frequency_at_gamma_cm-1": 1318, "frequencies_at_zone_boundary_cm-1": {"q = (0, 0, 3/2)": [42, 42, 68, 68, 87, 93, 152, 162, 162, 163, 163, 191, 192, 208, 227, 249, 249, 257, 257, 285, 327, 569, 569, 579, 579, 751, 776, 924, 929, 1200, 1200, 1203, 1203], "q = (1/2, 0, 1/2)": [47, 59, 73, 101, 115, 117, 133, 148, 151, 168, 180, 202, 206, 237, 243, 253, 266, 270, 275, 300, 337, 573, 575, 599, 605, 737, 771, 907, 917, 1192, 1198, 1204, 1315], "q = (0, 1/2, 1)": [67, 69, 81, 99, 110, 131, 143, 145, 155, 189, 198, 208, 211, 218, 222, 254, 254, 256, 292, 297, 343, 566, 583, 600, 600, 741, 771, 910, 914, 1180, 1211, 1241, 1265]}, "dispersion_cm-1": {"(ζ, 0, 0)": {"ζ = 0": [0, 0, 0, 45, 46, 88, 111, 154, 154, 155, 162, 200, 203, 233, 234, 235, 235, 236, 266, 295, 364, 572, 572, 577, 581, 733, 774, 918, 930, 1190, 1190, 1216, 1318], "ζ = 3/4*": [54, 55, 78, 93, 104, 116, 136, 158, 162, 165, 174, 180, 214, 223, 233, 240, 248, 268, 274, 294, 336, 571, 577, 580, 593, 743, 772, 915, 920, 1195, 1201, 1203, 1270], "ζ = 3/2": [67, 69, 81, 99, 110, 131, 143, 145, 155, 189, 198, 208, 211, 218, 222, 254, 254, 256, 292, 297, 343, 566, 583, 600, 600, 741, 771, 910, 914, 1180, 1211, 1241, 1265]}, "(ζ, ζ, 0)": {"ζ = 0": [0, 0, 0, 45, 46, 88, 111, 154, 154, 155, 162, 200, 203, 233, 234, 235, 235, 236, 266, 295, 364, 572, 572, 577, 581, 733, 774, 918, 930, 1190, 1190, 1216, 1318], "ζ = 1/3*": [61, 65, 85, 96, 115, 130, 132, 153, 177, 183, 191, 200, 218, 222, 235, 255, 268, 273, 283, 287, 330, 578, 590, 592, 595, 739, 771, 907, 914, 1196, 1207, 1222, 1283], "ζ = 1/2": [67, 69, 81, 99, 110, 131, 143, 145, 155, 189, 198, 208, 211, 218, 222, 254, 254, 256, 292, 297, 343, 566, 583, 600, 600, 741, 771, 910, 914, 1180, 1211, 1241, 1265]}, "(0, 0, ζ)": {"ζ = 0": [0, 0, 0, 45, 46, 88, 154, 154, 155, 155, 168, 200, 202, 203, 233, 235, 235, 266, 266, 295, 320, 572, 572, 577, 577, 754, 774, 919, 930, 1190, 1190, 1216, 1216], "ζ = 3/4*": [23, 23, 61, 63, 63, 87, 154, 154, 161, 162, 162, 197, 198, 204, 231, 241, 241, 263, 263, 290, 324, 570, 570, 578, 578, 753, 775, 921, 929, 1193, 1193, 1211, 1211], "ζ = 3/2": [42, 42, 68, 68, 87, 93, 152, 162, 162, 163, 163, 191, 192, 208, 227, 249, 249, 257, 257, 285, 327, 569, 569, 579, 579, 751, 776, 924, 929, 1200, 1200, 1203, 1203]}}, "density_of_states": {"bin_width_cm-1": 100, "percent_of_modes": [13, 23, 24, 3, 0, 12, 1, 6, 0, 6, 0, 4, 8, 1]}, "mean_frequency_cm-1": 437, "mean_frequency_by_element_cm-1": {"Ba": 104, "Mn": 189, "B": 881, "O": 441}, "debye_temperature_of_the_mean_frequency_K": 838, "widest_gap_cm-1": 250, "branch_groups": [{"branches": 21, "range_cm-1": [0, 365], "kinetic_energy_percent": {"O": 52, "Ba": 29, "Mn": 14}}, {"branches": 4, "range_cm-1": [566, 605], "kinetic_energy_percent": {"O": 91}}, {"branches": 1, "range_cm-1": [733, 755], "kinetic_energy_percent": {"B": 81, "O": 19}}, {"branches": 1, "range_cm-1": [771, 776], "kinetic_energy_percent": {"B": 81, "O": 19}}, {"branches": 2, "range_cm-1": [906, 930], "kinetic_energy_percent": {"O": 100}}, {"branches": 4, "range_cm-1": [1180, 1318], "kinetic_energy_percent": {"B": 74, "O": 26}}], "zero_point_energy_meV_per_atom": 81.2, "vibrational_free_energy_meV_per_atom": {"50 K": 81, "100 K": 79, "200 K": 67, "298 K": 49, "600 K": -42, "1000 K": -215}, "vibrational_entropy_J_per_K_mol_atoms": {"50 K": 2.1, "100 K": 6.7, "200 K": 15.0, "298 K": 21.5, "600 K": 35.3, "1000 K": 47.0}, "isochoric_heat_capacity_J_per_K_mol_atoms": {"50 K": 4.1, "100 K": 9.3, "200 K": 14.7, "298 K": 17.6, "600 K": 21.9, "1000 K": 23.6}, "isochoric_specific_heat_at_298_K_J_per_g_K": 0.432, "mean_on_site_force_constant_N_per_m": {"Ba": 111, "Mn": 131, "B": 587, "O": 276}, "rms_displacement_along_one_axis_at_298_K_Å": null, "rms_displacement_along_one_axis_at_0_K_Å": null, "rms_displacement_by_axis_at_298_K_Å": null}, "structure": {"cell": {"a": 5.419, "c": 16.797}, "sites": [["Ba", "6c", 0, 0, 0.2235], ["Mn", "3a", 0, 0, 0], ["B", "6c", 0, 0, 0.4133], ["O", "18h", 0.1476, 0.8524, 0.5871]], "relaxed_in": "r²SCAN+U (U = 1.7 eV on Mn)", "starting_structure": "a calculated one from the Open Quantum Materials Database"}, "ground_state": {"method": "r²SCAN+U", "program": "dft", "energy_above_hull_meV_per_atom": 0, "magnetic_order": "antiferromagnetic"}, "notes_on_the_results": {"notes": ["No mode is imaginary at the wavevectors that were calculated. Between them the interpolation dips to 13i cm⁻¹ in a few modes, which is probably its own error.", "The zone's boundary is listed only where a wave doubles the cell. The softest mode there has 67% of its kinetic energy on Ba and 28% on O, and moves the atoms mostly perpendicular to c. O moves furthest.", "The displacements are unsettled and may be far off, and the sums at 50 to 200 K are less sure than the rest, since they rest on the longest waves, which the interpolation makes too soft.", "The forces are those of its calculated antiferromagnetic order at 0 K.", "The dispersion's lines are in the reciprocal axes of the conventional cell, and run from Γ up to the wave that doubles the primitive cell. A point with * is interpolated, which is least sure for the lowest branches, and can make a real mode imaginary. At ζ = 0 the longitudinal modes have their shift for that direction. The moments make some equivalent directions unlike. Each line is only one of those, and its indices don't say which. Here the interpolation may well make the lowest modes too soft."]}, "run_times": {"this_property": ["r²SCAN+U single point, 92 runs (spin-polarised): from 10 s (22 atoms, 48 k-points) to 73 s (44 atoms, 24 k-points) on 16 vCPUs, summing to 40 min.", "PBEsol+U single point (22 atoms, 36 k-points, spin-polarised): 8 s on 4 vCPUs (AMD EPYC).", "PBEsol+U single point (22 atoms, 150 k-points, spin-polarised): 17 s on 16 vCPUs (Intel Xeon).", "PBEsol+U relaxation (22 atoms, 36 k-points, spin-polarised, 6 steps): 21 s on 16 vCPUs (AMD EPYC).", "PBEsol+U single point with band energies, 2 runs (22 atoms, 150 k-points, spin-polarised): 20 s (bands at 10 k-points) and 38 s (bands at 96 k-points) on 16 vCPUs.", "PBEsol+U DFPT permittivity and Born charges with their ground state (22 atoms, 36 k-points, further k-points of its own for the field's response, spin-polarised): 55 s on 16 vCPUs (Intel Xeon).", "phonopy, phonon spectrum and thermal properties from given force constants (11 atoms): 6 s on 4 vCPUs (AMD EPYC).", "phonopy, phonon density of states from given force constants (11 atoms): 4 s on 4 vCPUs (AMD EPYC).", "phonopy, phonon dispersion from given force constants (11 atoms): 2 s on 4 vCPUs (AMD EPYC).", "Together these used 11 vCPU-hours."]}}